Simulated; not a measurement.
{"material": "amorphous Ti₆₁Ta₂₈Nb₆Ba₅ oxide", "nominal_atomic_percent": {"Ba": 1.6, "Nb": 1.92, "O": 67.95, "Ta": 8.97, "Ti": 19.55}, "how_its_cells_were_made": "The learned potential PET-MAD-S 1.6 cooled 6 melts of about 99 atoms (starting temperature 3600 to 4200 K) at 80 to 93 K/ps, with its pressure corrected to DFT's, to 45% of their starting temperature, and then to 300 K in a few ps. VASP, in r²SCAN+rVV10 without spin, then relaxed each glass's atoms and volume at 0 K. Springs kept the hot anions from pairing. So fast a quench leaves more disorder than a real glass has, and the composition may really crystallise or unmix.", "cell": "Number 6 of 6. One cell's values scatter about the glass's.", "atoms_in_the_cell": {"Ba": 2, "Nb": 1, "O": 65, "Ta": 9, "Ti": 19}, "structure": {"method": "A learned potential's quench, last relaxed in r²SCAN+rVV10 by our DFT code.", "cubic_cell_side_angstrom": 10.806, "positions_angstrom": {"Ba": [[6.53, 1.9, 3.9], [7.42, 5.47, 2.07]], "Nb": [[7.38, 9.06, 2.81]], "O": [[8.83, 5.47, 8.38], [3.06, 10.69, 9.44], [6.47, 6.92, 9.19], [0.4, 8.54, 2.84], [8.9, 0.52, 5.71], [5.86, 3.84, 8.31], [3.46, 9.04, 3.39], [8.54, 10.6, 2.92], [4.0, 8.06, 9.26], [3.99, 3.12, 3.44], [0.6, 7.18, 4.93], [1.83, 2.15, 10.57], [9.06, 2.66, 3.56], [6.95, 6.43, 6.44], [4.53, 5.9, 7.47], [7.34, 2.23, 6.65], [8.74, 8.51, 4.81], [6.3, 9.74, 4.46], [8.36, 10.79, 0.14], [2.66, 10.09, 5.97], [2.85, 5.41, 9.53], [10.0, 3.51, 6.02], [7.56, 4.42, 10.45], [9.2, 10.67, 8.14], [1.9, 8.29, 8.27], [10.56, 1.32, 1.3], [2.53, 4.09, 7.13], [4.39, 0.95, 0.65], [0.41, 0.5, 4.1], [6.67, 4.52, 4.4], [0.19, 9.59, 6.22], [6.7, 2.16, 0.87], [2.38, 1.86, 5.39], [0.21, 3.85, 8.82], [2.61, 7.22, 6.15], [4.03, 5.42, 4.87], [4.09, 8.9, 0.69], [2.45, 6.58, 2.82], [0.64, 3.05, 2.97], [4.71, 6.27, 0.62], [6.06, 10.33, 1.89], [1.46, 4.56, 4.82], [1.95, 7.49, 0.48], [2.06, 4.42, 1.17], [9.71, 7.88, 7.38], [4.91, 3.3, 6.06], [8.79, 2.5, 8.78], [9.71, 5.57, 3.63], [6.7, 7.98, 1.27], [4.9, 8.45, 6.19], [10.06, 4.04, 0.47], [7.49, 8.86, 7.04], [6.18, 1.45, 9.27], [6.7, 7.39, 3.8], [4.42, 3.48, 10.35], [3.77, 2.25, 8.27], [8.67, 8.19, 9.65], [0.48, 9.59, 10.09], [5.13, 0.58, 6.32], [0.5, 5.93, 7.25], [8.86, 7.88, 2.29], [0.27, 1.47, 7.05], [4.25, 0.54, 3.66], [2.2, 10.08, 1.29], [6.09, 9.67, 10.01]], "Ta": [[4.02, 10.43, 1.97], [0.71, 3.06, 1.06], [9.45, 9.84, 9.78], [4.32, 10.16, 5.18], [3.91, 4.26, 8.45], [7.98, 7.07, 8.07], [2.41, 9.11, 10.09], [5.59, 7.92, 10.58], [0.75, 7.76, 6.81]], "Ti": [[0.69, 4.16, 7.16], [9.27, 1.84, 7.06], [1.22, 0.55, 5.73], [2.94, 5.85, 0.51], [5.68, 5.0, 5.69], [9.94, 1.07, 2.96], [6.55, 0.43, 0.11], [6.28, 3.18, 10.18], [9.13, 9.69, 6.38], [2.04, 8.34, 2.28], [3.42, 1.65, 9.99], [9.25, 4.05, 9.53], [2.32, 6.15, 4.57], [10.31, 3.91, 4.18], [3.83, 7.54, 7.48], [3.26, 3.4, 4.9], [5.77, 2.03, 7.4], [9.93, 7.48, 3.71], [6.7, 8.11, 5.47]]}}, "density": {"method": "The volume that VASP's r²SCAN+rVV10 gave after the learned potential's quench.", "known_error": "It was 4% from the measured density (root mean square) in 45 oxide glasses and dense films.", "g_per_cm3": 5.19}, "thermal_conductivity": {"method": "Calculated by the harmonic theory of Allen and Feldman, in r²SCAN+rVV10 without spin, by our plane-wave PAW DFT code. That relaxed the cell's atoms again at its volume, to 0.003 eV/Å, and found its force constants by perturbation theory, at 500 eV and Γ. They were interpolated to 4×4×4 wavevectors, with the long-ranged forces of the Born charges. A mode's diffusivity sums its couplings to the others by the heat flux, and we gave that sum's delta function a Gaussian's standard deviation of 1.2 meV, which is four spacings of the lower half of the modes. The modes have Bose–Einstein statistics, and the structure is frozen at every temperature. Anharmonicity, the long free paths of sound waves, any electrons' heat and a film's interfaces are left out.", "known_error": "It usually reads low, and it failed its check on films. For about 55 bulk oxide glasses at room temperature, it gave a median 0.8 of the measured value, and 0.65 to 1.1 for eight in ten. About a quarter of those were measured as diffusivities, which we multiplied by our own heat capacities. For 19 oxide and nitride films the median was 0.8 too, but that range was 0.5 to 1.6, and it predicted the changes between one laboratory's films no better than assuming none. In–Zn and In–Ga–Zn oxides read 0.45 to 0.75, and no oxide of Hf or Zr could be checked. Other temperatures are nearly unchecked, and the cold values can be much lower still, as Si₃N₄'s was at 100 K.", "cautions": ["Some of these results are doubtful; see the notes after them."], "at_300_k_w_per_m_k": 0.806, "along_x_y_and_z_at_300_k_w_per_m_k": [0.814, 0.858, 0.745], "by_temperature_w_per_m_k": {"100 K": 0.395, "150 K": 0.549, "200 K": 0.662, "250 K": 0.745, "300 K": 0.806, "400 K": 0.885, "500 K": 0.932, "600 K": 0.96}, "notes_on_the_results": {"cautions": ["In this cell, some interpolated modes away from Γ are imaginary, and are left out."]}}, "dielectric_response": {"method": "Perturbation theory in r²SCAN+rVV10 by our DFT code, on a shifted 2×2×2 mesh, with the ions' part from the harmonic modes at Γ. One soft mode can dominate that part in a cell.", "known_error": "These weren't themselves checked against measurements. In 356 oxide cells both constants were a median 2% above those of a method in VASP, whose static constant erred by about 25% against measured oxides. That one was 1.6 to 1.8 times too high for five of nine films with much La or Zr, and only 0.4 to 0.6 of the four highest measured constants, those of Nb₂O₅, SrTa₂O₆, LaLuO₃ and a bismuth borate.", "electronic_dielectric_constant": 4.69, "static_dielectric_constant": 23.9, "mean_born_charges_e": {"Ba": 3.02, "Nb": 6.71, "O": -2.54, "Ta": 6.4, "Ti": 4.98}}, "run_times": ["r²SCAN+rVV10 relaxation, perturbation theory with a field and Allen–Feldman sums in our DFT code (96 atoms): 571 s on 16 vCPUs (AMD EPYC)."]}